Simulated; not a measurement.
{"formula": "Ir3Zn8", "space_group": "C2/m", "property": "plasma frequency and Fermi velocity", "method": {"name": "r²SCAN", "program": "The DFT code and BoltzTraP2 26.3.1", "known_error": "In our tests on 28 metals, its plasma frequencies missed the measured ones by 13% in the median and were mostly too high, most of all in the magnets Fe and FeSn, at 1.7 and 2.6 times the measured."}, "notes": ["BoltzTraP2 interpolated the bands from 1009 irreducible k-points. The sums over the Fermi surface are at 300 K, without spin–orbit coupling. The plasma frequency is Drude's, unscreened. All electrons are taken to have one mean free path λ, which isn't calculated. Correlations that make electrons heavier are left out."], "values": {"plasma_frequency_eV": 4.44, "rms_fermi_velocity_1e5_m_per_s": 6.62, "resistivity_times_mean_free_path_1e-16_ohm_m2": 17.6, "lowest_plasma_frequency_eV": 3.92, "highest_plasma_frequency_eV": 5.22, "resistivity_times_mean_free_path_along_best_axis_1e-16_ohm_m2": 13.6, "resistivity_times_mean_free_path_along_worst_axis_1e-16_ohm_m2": 21.6}, "structure": {"cell": {"a": 9.332, "b": 3.133, "c": 10.555, "beta": 104.06}, "sites": [["Ir", "2a", 0, 0, 0], ["Ir", "4i", 0.0956, 0, 0.6447], ["Zn", "4i", 0.1783, 0, 0.2734], ["Zn", "4i", 0.272, 0, 0.9084], ["Zn", "4i", 0.3678, 0, 0.5434], ["Zn", "4i", 0.4547, 0, 0.1792]], "relaxed_in": "r²SCAN", "starting_structure": "a calculated one from the Alexandria database"}, "ground_state": {"method": "r²SCAN", "program": "dft", "energy_above_hull_meV_per_atom": 50, "magnetic_order": "none"}, "notes_on_the_results": {"notes": ["The plasma frequency is 5.22 eV at 3° from [10−1], 4.07 along b and 3.92 at 10° from [101], with a root mean square of 4.44. On their own k-mesh, these sums have 0.23 states per eV and atom at the Fermi level.", "The resistivity times λ is 13.6 × 10⁻¹⁶ Ω m² at 6° from [10−1], 19.7 along b and 21.6 at 13° from [101], with a harmonic mean of 17.6."]}, "run_times": {"this_property": ["r²SCAN single point with band energies, 5 runs (11 atoms, 405 k-points): from 12 s (bands at 148 k-points) to 31 s (bands at 1,009 k-points) on 16 vCPUs (AMD EPYC), summing to 89 s.", "BoltzTraP2, band interpolation and Boltzmann transport, 3 runs (11 atoms): from 5 s (5 bands, 148 irreducible k-points) to 9 s (6 bands, 1,009 irreducible k-points) on 4 vCPUs (Intel Xeon), summing to 20 s.", "Together these used 25 vCPU-minutes."]}}